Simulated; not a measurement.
{"formula": "CaCu3Cr2Sb2O12", "space_group": "Pn-3", "property": "band gap", "method": {"name": "HSE06, without phonons or spin–orbit coupling, but for the values that name the coupling", "program": "dft", "known_error": "In our tests on 44 magnetic insulators of 3d metals, HSE06 missed the measured gap, mostly an edge of absorption, by 0.7 eV on average, and was usually too wide."}, "notes": ["The least direct gap is taken within one spin.", "HSE06's band edges were sought on its k-mesh, at points where the ground state's bands lie at or near their edges, and where its own levels pointed to a narrower gap. So a place that symmetry doesn't fix is usually taken from those bands, and is only rough.", "Excitations within a partly filled d shell can absorb light far below this gap.", "That is with the moments along c, and is only an estimate, since a magnet's band edges may be other states in the two methods.", "Coordinates of k are in the reciprocal axes of the conventional cell.", "The remaining notes are on the crystal's structure and ground state.", "r²SCAN binds monovalent Cu in oxides too weakly against divalent Cu and the metal, by about 0.1 eV for each Cu atom in our test against measurement. So it makes Cu₂O unstable against CuO and Cu, though the real one is stable.", "r²SCAN+U can choose the wrong magnetic order, or give one to a crystal that really has none."], "values": {"band_gap_eV": 3.29, "gap_type": "indirect", "valence_top_at": "Γ", "conduction_bottom_at": "near k = (0.33, 0, 0)", "least_direct_gap_eV": 3.33, "least_direct_gap_at": "near k = (0.17, 0, 0)", "band_gap_with_spin_orbit_eV": 3.28, "sizes_of_the_largest_moments_within_atomic_spheres_μB": {"Cr": 2.45, "Cu": 0.73}}, "structure": {"origin_choice": 2, "cell": {"a": 7.458}, "sites": [["Ca", "2a", 0.25, 0.25, 0.25], ["Cu", "6d", 0.25, 0.75, 0.75], ["Cr", "4b", 0, 0, 0], ["Sb", "4c", 0.5, 0.5, 0.5], ["O", "24h", 0.0542, 0.5737, 0.7504]], "relaxed_in": "r²SCAN+U (U = 1 eV on Cr)", "starting_structure": "a calculated one from the Open Quantum Materials Database"}, "ground_state": {"method": "r²SCAN+U", "program": "dft", "energy_above_hull_meV_per_atom": 12, "band_gap_eV": 1.45, "band_gap_with_spin_orbit_eV": 1.44, "magnetic_order": "ferrimagnetic"}, "notes_on_the_results": {"notes": ["At their nearest, the two edges' k-points lie 0.28 Å⁻¹ apart.", "Both edges belong to the majority spin.", "The gap with spin–orbit coupling is HSE06's, less the 0.01 eV that the coupling takes from the gap in r²SCAN+U on this structure."]}, "run_times": {"this_property": ["HSE06 single point with band energies (40 atoms, 3×3×3 k-mesh, bands at 4 k-points, spin-polarised): 48 s on 32 vCPUs (AMD EPYC)."]}}